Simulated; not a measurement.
{"material": "amorphous SiO₂/largely crystalline HfO₂ with an oxide layer of 75% Sc and 25% Zr", "family": "dipole layers between amorphous silica and largely crystalline hafnia", "design": {"dopant": "Sc", "codopant": "Zr", "share": 25}, "added_cations_1e14_per_cm2": {"Sc": 5.44, "Zr": 1.81}, "method": "Learned potentials made this structure. NEP89 quenched the two films, and PET-MAD relaxed them, and then, with every mass set to 25 u, melted the middle of the stack at 5000 K, held it at 3200 K for 4.5 ps, cooled it to 1400 K in 9 ps and then to 100 K, and relaxed it. r²SCAN at 500 eV (PAW, Γ point, dipole correction) then relaxed it for up to 12 steps, towards 0.12 eV/Å. Atoms tagged 0 stayed where the potentials put them, and those tagged 2 moved as one body. The undoped stacks' and crystalline oxides' values were calculated beforehand in the DFT code, with the same PAW files. A threshold shift is the vacuum step of a blank, which is the same stack with a layer of HfO₂, less this stack's.", "check_against_measurements": "This method missed its check: for six elements, differences between mean shifts were 0.32 V off, where 0.25 was allowed and predicting no change gives 0.44. That supports a large change's direction, and not its size. The other quantities are unchecked. Measured with Sc alone, in other stacks: −0.05 V for a whole film of its oxide, with fixed charge taken out (Adachi et al., ECS Transactions 11(4), 157, 2007). No measured shift was compared for Zr.", "limits": "There is no silicon channel, gate metal or fixed charge, and the layer was put at the interface by hand. The potentials have no explicit long-range electrostatics. PET-MAD's energies favour large dipoles more than r²SCAN's do, so it probably exaggerates differences between layers. The slab's free faces can set its gap. The melt's height is fixed by an assumed volume for each oxide, which the added thickness mostly repeats.", "note": "This is one small glass. Its step scatters from glass to glass by 0.6 to 1.2 V, depending on the layer, so only the mean of many is a prediction. A state's shares are as the DFT code divides it among the atoms, and another division would give other shares.", "zero_of_the_shifts": "The blank only adds HfO₂ to HfO₂, which should shift nothing, yet its vacuum step lies 0.26 ± 0.05 V from that of the stack with no layer, for an unknown cause. So the zero of these shifts is unsure by about that much, and those from the blank were mostly more negative than the measured ones. This layer's mean shift is negative from the blank and positive from the stack with no layer, so the calculation doesn't show which way it moves a threshold.", "threshold_shift_of_all_cells_V": {"mean": -0.124, "standard_error": 0.065, "cells": 127, "mean_from_the_stack_with_no_layer": 0.14}, "r2SCAN": {"vacuum_step_hafnia_less_silica_eV": -1.394, "slab_gap_eV": 4.259, "highest_filled_state_shares": {"Si": 0.0, "O": 0.94, "Hf": 0.05, "Sc": 0.01, "Zr": 0.0}, "lowest_empty_state_shares": {"Si": 0.01, "O": 0.28, "Hf": 0.09, "Sc": 0.13, "Zr": 0.49}, "threshold_shift_V": -0.748, "largest_force_left_eV_per_angstrom": 0.07, "dopants": {"Sc": {"effective_coordination_number": 4.97, "oxygen_bond_angstrom": 2.066, "share_of_its_oxygens_on_Si": 0.28, "share_of_its_oxygens_on_Hf": 0.84}, "Zr": {"effective_coordination_number": 4.65, "oxygen_bond_angstrom": 2.043, "share_of_its_oxygens_on_Si": 0.3, "share_of_its_oxygens_on_Hf": 0.8}}, "Si_O_Si_bridges": 41, "oxygens_on_one_Si": 14, "O_O_bonds": 0}, "structure_from_the_learned_potentials": {"cell_angstrom": [10.5, 10.5, 29.0], "elements": "Si Si O O O Si O Si Si O O Si O O Si O O O O O O Si O O Si Si Si Si O O O Si O O O O Si O Si O O O O O Si O O O Si O O Si O Si O O Si O O O Si O Si O O O O O Si O Si O Hf O Hf O O O O O O O O O Hf Hf Hf Hf O O O O O O O Hf Hf Hf O O O O O Hf Hf O O O O Hf O Hf O O O Hf O Hf Hf O Hf O O Hf O O O O Hf Hf Hf O Hf O O O O O Hf O Hf O O O Sc Zr O Sc O Sc O O Zr Sc O O O O O O O O Sc Sc O", "tags": "110100111011100001001011010000100110001000000011011111000101111100111011111111111121212121222112112221222221222212122122121212212121112121111222111111111111111111111", "positions_angstrom": [[0.162, 9.974, 14.462], [5.666, 7.499, 9.52], [6.332, 1.3, 5.221], [0.033, 0.767, 15.409], [5.314, 8.679, 8.429], [4.929, 1.329, 6.075], [2.415, 5.246, 13.393], [8.34, 4.266, 10.564], [8.165, 10.45, 13.04], [9.841, 3.925, 6.948], [6.822, 4.304, 11.175], [9.652, 7.024, 14.765], [1.397, 3.399, 11.639], [1.359, 10.039, 5.468], [8.41, 9.022, 7.415], [3.289, 8.158, 5.648], [5.456, 6.79, 6.444], [9.039, 3.138, 11.517], [3.045, 9.826, 7.661], [9.927, 9.384, 6.986], [4.39, 6.603, 10.037], [8.284, 3.799, 7.41], [2.858, 2.238, 9.888], [8.097, 6.822, 15.233], [10.483, 0.13, 6.113], [9.907, 6.864, 11.629], [7.74, 1.018, 5.996], [6.879, 6.454, 7.139], [4.402, 2.863, 6.155], [0.426, 1.409, 6.983], [7.375, 9.43, 13.959], [3.821, 6.833, 6.427], [3.861, 0.31, 5.385], [5.421, 2.965, 13.221], [4.392, 0.725, 14.566], [8.003, 7.577, 6.81], [0.567, 2.962, 7.375], [3.082, 6.84, 7.906], [1.73, 3.405, 10.053], [7.867, 2.301, 6.982], [8.279, 9.181, 9.007], [9.19, 0.723, 5.242], [6.716, 6.516, 8.758], [3.444, 5.372, 5.801], [4.472, 10.071, 8.434], [1.948, 3.514, 6.8], [3.99, 1.23, 12.051], [4.324, 0.012, 9.941], [2.856, 9.693, 6.031], [9.271, 5.598, 10.794], [7.494, 4.385, 13.711], [3.371, 5.751, 9.075], [6.434, 8.238, 10.722], [4.205, 1.894, 13.48], [8.104, 3.951, 9.002], [0.556, 2.949, 8.993], [3.469, 4.04, 6.75], [0.926, 7.324, 11.412], [7.447, 10.14, 6.777], [9.741, 6.536, 13.226], [6.166, 4.296, 12.65], [1.987, 10.362, 11.012], [1.832, 3.779, 13.155], [1.636, 9.593, 13.902], [3.98, 4.497, 8.256], [5.157, 0.792, 7.609], [2.164, 4.983, 9.833], [5.256, 5.576, 12.744], [3.192, 0.869, 10.717], [7.414, 4.981, 6.714], [7.863, 9.013, 10.573], [8.973, 8.132, 11.304], [7.536, 6.692, 19.451], [9.274, 7.919, 20.081], [5.756, 9.237, 18.222], [9.412, 0.187, 19.436], [7.642, 5.072, 17.701], [0.501, 2.449, 17.978], [0.432, 3.465, 13.957], [6.228, 3.213, 16.192], [6.086, 0.135, 19.661], [9.125, 5.465, 19.81], [2.345, 9.6, 23.77], [9.365, 2.717, 20.148], [2.343, 2.916, 22.245], [7.099, 5.081, 15.738], [5.842, 8.164, 22.25], [1.698, 6.086, 16.742], [4.093, 6.761, 21.764], [5.816, 5.437, 19.497], [9.345, 9.596, 23.775], [7.593, 9.283, 21.957], [2.342, 1.54, 23.717], [5.873, 7.968, 20.071], [7.166, 10.457, 16.93], [4.095, 0.25, 23.342], [3.576, 9.416, 15.073], [2.453, 9.153, 18.282], [2.344, 6.79, 23.72], [0.594, 9.283, 21.954], [0.596, 6.762, 21.763], [3.733, 8.213, 13.282], [0.593, 4.033, 21.952], [5.843, 2.916, 22.245], [7.594, 0.249, 23.343], [2.341, 4.348, 23.771], [7.592, 6.763, 21.764], [5.904, 2.627, 20.108], [4.092, 1.512, 21.761], [7.594, 5.5, 23.343], [0.596, 1.511, 21.759], [9.344, 2.915, 22.244], [4.176, 2.799, 18.206], [5.845, 4.344, 23.774], [1.001, 7.671, 17.933], [4.093, 5.5, 23.345], [7.595, 1.511, 21.76], [9.033, 3.082, 13.464], [0.594, 5.499, 23.342], [9.344, 6.786, 23.717], [0.338, 6.758, 19.664], [4.094, 4.034, 21.956], [2.342, 2.64, 20.111], [9.344, 8.165, 22.248], [2.889, 7.201, 15.619], [4.097, 9.286, 21.953], [9.344, 1.535, 23.713], [2.072, 0.103, 19.599], [2.345, 8.166, 22.247], [4.163, 1.377, 19.603], [0.594, 0.25, 23.34], [2.841, 2.71, 13.845], [4.172, 6.638, 19.664], [0.04, 6.056, 15.661], [5.843, 9.594, 23.779], [7.757, 2.414, 18.102], [9.344, 4.346, 23.772], [2.302, 7.718, 20.137], [7.763, 1.205, 19.728], [7.262, 7.878, 17.818], [0.5, 1.327, 19.684], [5.845, 1.534, 23.712], [7.594, 4.034, 21.954], [5.841, 6.785, 23.72], [2.343, 3.689, 18.33], [3.956, 6.352, 14.052], [4.129, 0.003, 18.156], [9.36, 4.006, 18.523], [1.952, 4.065, 16.351], [5.98, 3.725, 18.395], [5.389, 5.839, 15.465], [7.928, 1.436, 13.819], [7.507, 1.754, 16.125], [2.072, 8.759, 12.105], [4.111, 7.988, 18.214], [9.936, 8.614, 15.085], [7.762, 10.391, 11.457], [5.277, 8.874, 16.02], [9.789, 10.308, 13.106], [9.014, 3.159, 15.704], [2.251, 9.802, 16.456], [3.141, 5.516, 18.39], [0.576, 2.622, 15.924], [7.222, 8.674, 15.752], [0.632, 5.094, 18.442]]}, "structure_after_r2SCAN": {"cell_angstrom": [10.5, 10.5, 29.0], "elements": "Si Si O O O Si O Si Si O O Si O O Si O O O O O O Si O O Si Si Si Si O O O Si O O O O Si O Si O O O O O Si O O O Si O O Si O Si O O Si O O O Si O Si O O O O O Si O Si O Hf O Hf O O O O O O O O O Hf Hf Hf Hf O O O O O O O Hf Hf Hf O O O O O Hf Hf O O O O Hf O Hf O O O Hf O Hf Hf O Hf O O Hf O O O O Hf Hf Hf O Hf O O O O O Hf O Hf O O O Sc Zr O Sc O Sc O O Zr Sc O O O O O O O O Sc Sc O", "tags": "110100111011100001001011010000100110001000000011011111000101111100111011111111111121212121222112112221222221222212122122121212212121112121111222111111111111111111111", "positions_angstrom": [[-0.078, 9.99, 14.415], [5.655, 7.487, 9.513], [6.332, 1.3, 5.221], [-0.258, 0.703, 15.451], [5.314, 8.679, 8.429], [4.929, 1.329, 6.075], [2.01, 5.26, 13.53], [8.151, 4.356, 10.552], [7.89, 10.479, 13.034], [9.841, 3.925, 6.948], [6.605, 4.472, 11.096], [9.348, 6.995, 14.712], [1.141, 3.509, 11.631], [1.359, 10.039, 5.468], [8.41, 9.022, 7.415], [3.289, 8.158, 5.648], [5.456, 6.79, 6.444], [8.764, 3.23, 11.559], [3.045, 9.826, 7.661], [9.927, 9.384, 6.986], [4.382, 6.596, 10.027], [8.284, 3.799, 7.41], [2.803, 2.275, 10.082], [7.783, 6.876, 15.181], [10.483, 0.13, 6.113], [9.741, 6.865, 11.647], [7.74, 1.018, 5.996], [6.879, 6.454, 7.139], [4.402, 2.863, 6.155], [0.426, 1.409, 6.983], [7.126, 9.44, 13.956], [3.821, 6.833, 6.427], [3.861, 0.31, 5.385], [5.206, 2.796, 12.847], [4.267, 0.844, 14.631], [8.003, 7.577, 6.81], [0.567, 2.962, 7.375], [3.082, 6.84, 7.906], [1.655, 3.436, 10.105], [7.867, 2.301, 6.982], [8.279, 9.181, 9.007], [9.19, 0.723, 5.242], [6.716, 6.516, 8.758], [3.444, 5.372, 5.801], [4.472, 10.071, 8.434], [1.948, 3.514, 6.8], [3.576, 0.845, 12.202], [4.291, 0.076, 9.927], [2.856, 9.693, 6.031], [9.092, 5.68, 10.728], [7.113, 4.366, 13.67], [3.362, 5.745, 9.076], [6.413, 8.207, 10.724], [3.985, 1.845, 13.392], [8.104, 3.951, 9.002], [0.556, 2.949, 8.993], [3.469, 4.04, 6.75], [0.788, 7.257, 11.509], [7.447, 10.14, 6.777], [9.43, 6.437, 13.194], [5.858, 4.263, 12.525], [1.826, 10.231, 10.701], [1.549, 3.774, 13.179], [1.403, 9.765, 13.775], [3.98, 4.497, 8.256], [5.157, 0.792, 7.609], [2.157, 4.988, 9.842], [4.791, 5.402, 12.738], [3.037, 0.775, 10.683], [7.414, 4.981, 6.714], [7.807, 9.044, 10.567], [8.932, 8.228, 11.352], [7.099, 6.684, 19.396], [8.829, 7.905, 20.032], [5.31, 9.232, 18.201], [8.92, 0.186, 19.383], [7.232, 5.103, 17.652], [0.036, 2.449, 17.979], [0.157, 3.315, 13.943], [5.787, 3.304, 16.109], [5.641, 0.134, 19.631], [8.681, 5.458, 19.771], [1.885, 9.564, 23.73], [8.886, 2.706, 20.11], [1.882, 2.88, 22.205], [6.755, 5.126, 15.68], [5.382, 8.129, 22.21], [1.302, 6.032, 16.698], [3.633, 6.726, 21.724], [5.377, 5.437, 19.443], [8.884, 9.56, 23.735], [7.132, 9.248, 21.918], [1.882, 1.504, 23.677], [5.425, 7.957, 20.028], [6.713, 10.482, 16.874], [3.635, 0.215, 23.302], [3.288, 9.54, 14.97], [2.013, 9.122, 18.175], [1.883, 6.754, 23.68], [0.133, 9.247, 21.914], [0.136, 6.726, 21.723], [3.456, 8.238, 13.28], [0.133, 3.997, 21.912], [5.383, 2.881, 22.205], [7.134, 0.213, 23.303], [1.881, 4.312, 23.731], [7.131, 6.728, 21.724], [5.449, 2.633, 20.06], [3.632, 1.476, 21.721], [7.133, 5.464, 23.303], [0.135, 1.476, 21.719], [8.883, 2.88, 22.204], [3.735, 2.773, 18.156], [5.384, 4.309, 23.734], [0.582, 7.633, 17.861], [3.633, 5.464, 23.306], [7.134, 1.476, 21.72], [8.711, 3.094, 13.485], [0.134, 5.463, 23.302], [8.884, 6.751, 23.678], [-0.101, 6.754, 19.614], [3.633, 3.998, 21.917], [1.9, 2.581, 20.076], [8.883, 8.13, 22.209], [2.498, 7.142, 15.604], [3.636, 9.25, 21.913], [8.883, 1.5, 23.673], [1.527, 0.026, 19.487], [1.884, 8.13, 22.208], [3.74, 1.38, 19.57], [0.134, 0.215, 23.301], [2.687, 2.758, 13.719], [3.726, 6.633, 19.62], [-0.371, 5.962, 15.644], [5.382, 9.558, 23.739], [7.264, 2.432, 18.027], [8.884, 4.31, 23.732], [1.857, 7.686, 20.091], [7.298, 1.231, 19.67], [6.832, 7.893, 17.768], [0.021, 1.285, 19.651], [5.384, 1.498, 23.672], [7.134, 3.998, 21.915], [5.38, 6.749, 23.68], [1.888, 3.659, 18.32], [3.606, 6.373, 14.062], [3.678, -0.014, 18.16], [8.912, 3.999, 18.484], [1.544, 3.996, 16.343], [5.515, 3.748, 18.323], [5.101, 5.991, 15.437], [7.587, 1.456, 13.788], [6.988, 1.766, 16.043], [1.858, 8.806, 12.032], [3.68, 7.967, 18.161], [9.812, 8.544, 14.931], [7.567, 10.416, 11.432], [4.869, 8.89, 15.992], [9.514, 10.405, 13.112], [8.598, 3.136, 15.676], [1.941, 9.792, 16.346], [2.72, 5.477, 18.362], [0.145, 2.579, 15.947], [6.805, 8.66, 15.734], [0.209, 5.072, 18.437]]}, "run_times": ["melt and quench of 2 cells with the learned potential PET-MAD, 64 runs (165 atoms): 1,986 to 4,777 s each on 4 vCPUs (AMD EPYC, Intel Xeon).", "r²SCAN relaxation, 128 runs (165 atoms): 116 to 967 s each on 16 vCPUs (AMD EPYC, Intel Xeon).", "HSE06 single point, 4 runs (165 atoms): 430 to 681 s each on 16 vCPUs (AMD EPYC)."]}